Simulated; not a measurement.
{"formula": "LuCm(PO4)2", "space_group": "I-4m2", "property": "refractive index and optical absorption", "method": {"name": "r²SCAN by independent particles, moved to HSE06's gap, without excitons, local fields, phonons or spin–orbit coupling", "program": "dft", "known_error": "We have no test on magnets, and in our tests on 54 other crystals with direct gaps over 1.2 eV, it missed the refractive index measured below the gap by 3% on average."}, "notes": ["In a magnet one shift for all transitions is crude, and those within an ion's own shell, which colour many such crystals, are missing. If p, d or f levels of Cm form a band edge, spin–orbit coupling mixes them, which can brighten a weak or forbidden transition, though not one that parity forbids. r²SCAN misplaces the f levels of Cm, so the transitions from or to them are unreliable.", "Spin–orbit coupling, which is left out, narrows the band gap by an estimated 0.89 eV, and may move the onsets by as much.", "r²SCAN puts lutetium's filled 4f level too high, so it may form the valence top here or mix into it, where a real crystal's doesn't.", "The onsets share the error of HSE06's gap. We have no test on such magnets, and in our tests on four magnetic dioxides of actinides HSE06 missed the measured gap by 0.3 eV on average.", "The remaining notes are on the crystal's structure and ground state.", "Nearly all the compounds of Cm from which the hull is built are copies of like elements' compounds, so a missing competing phase is likelier than usual.", "The gap in r²SCAN is typically 20 to 30% too narrow, by our tests.", "With spin–orbit coupling a gap in r²SCAN is usually too narrow, so it needn't be nearer the real one than the gap without.", "r²SCAN can choose the wrong magnetic order, or give one to a crystal that really has none."], "caution": "The crystal's structure or ground state is in some doubt; see the notes after the results.", "values": {"refractive_index_at_long_wavelengths": 1.76, "electronic_permittivity": 3.12, "refractive_index_at_589_nm": 1.78, "refractive_index_at_589_nm_by_polarisation": {"across c": 1.76, "along c": 1.83}, "birefringence_at_long_wavelengths": 0.065, "birefringence_at_589_nm": 0.067, "abbe_number": 73, "onset_of_direct_absorption_at_1_per_μm_eV": 7.4, "onset_above_band_gap_eV": 0.37, "onset_of_direct_absorption_at_10_per_μm_eV": 7.56, "direct_absorption_at_589_nm_per_μm": 0, "efficiency_of_an_ideal_solar_cell_0.5_μm_thick_by_direct_absorption_percent": 0.0}, "structure": {"cell": {"a": 6.949, "c": 6.075}, "sites": [["Lu", "2a", 0, 0, 0], ["Cm", "2c", 0, 0.5, 0.25], ["P", "2b", 0, 0, 0.5], ["P", "2d", 0, 0.5, 0.75], ["O", "8i", 0.1706, 0, 0.6615], ["O", "8i", 0.3226, 0, 0.0963]], "relaxed_in": "r²SCAN", "starting_structure": "a guess, made by putting other elements into another crystal's structure, with its cell estimated from like compounds, by learned potentials and a fit to DFT's volumes"}, "ground_state": {"method": "r²SCAN", "program": "dft", "energy_above_hull_meV_per_atom": 24, "magnetic_order": "ferromagnetic", "kind_of_order_is_decided_in_this_method": false}, "notes_on_the_results": {"notes": ["Every transition is moved up by 1.64 eV, which makes the least direct gap 7.20 eV, as in HSE06. The band gap in HSE06 is 7.03 eV, and without a phonon or the flip of a spin nothing is absorbed between the two.", "The transition across r²SCAN's least direct gap, at Γ, is weak: its Kane energy 2|p|²/m is 0.19 eV, as a mean over polarisations (0.28 across c and 0.00 along c). That is summed over the 2 transitions within about 0.03 eV of the lowest. The first transition at that point whose mean Kane energy is 1 eV or more lies 1.52 eV higher.", "The polarisations' onsets lie close together: their spread, from where one reaches 1 per μm to where all do, is 0.02 eV.", "Up to 14 eV, the mean ε₂, smoothed by 0.1 eV, has peaks of 1.3 at 8.0 eV and 3.9 at 10.7 eV.", "The remaining notes are on the crystal's structure and ground state.", "The magnetic order is undecided, since the lowest states are too close to rank with confidence.", "The gap depends on the order: in r²SCAN and on the same k-points, another state, with opposed spins and no net moment, has a gap that is 0.10 eV wider."]}, "run_times": {"this_property": ["HSE06 single point with band energies (12 atoms, 32 k-points, bands at 2 k-points, spin-polarised): 65 s on 16 vCPUs (Intel Xeon).", "r²SCAN single point with independent-particle optics, 2 runs (12 atoms, 256 k-points, spin-polarised): 3.1 min (1 k-point for the optics, 41 empty bands) and 10 min (53 empty bands, k·p interpolation between the k-points) on 4 vCPUs (Intel Xeon).", "Together these used 70 vCPU-minutes."]}}